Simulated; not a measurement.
{"formula": "SI2O6", "space_group": "C2/c", "property": "point defect", "of": {"defect": "O vacancy", "site": ["O", "8f", 0.2159, 0.4902, 0.1417]}, "method": {"name": "HSE06 supercell at one k-point, with the atoms held where r²SCAN+rVV10 left them after a search in PBEsol, and corrected for its size", "program": "VASP 6.6.1, with our DFT code for the band gap and the permittivities, and pydefect 0.10.1 for the correction", "known_error": "Seven anion vacancies' levels were 0.5 eV from measured ones on average."}, "notes": ["Charges from +2 to −2 were calculated, in a supercell of 54 atoms whose images lie 9.8 Å apart. There, at one mean-value k-point, away from Γ, VASP relaxed 14 defect structures with PBEsol, and then, with r²SCAN+rVV10, the best at each charge that the defect held. A relaxation stops, often at its first step in the second functional, once it is predicted to gain under 4 meV more in the first or 8 meV in the second, and that gain is counted. One that runs out of steps may have up to 50 meV left. The size correction (after Kumagai and Oba) uses a static permittivity of 4 to 47 by axis. Of three sites it is on the one that is lowest at a charge of +2, by 1.02 and 1.04 eV in PBEsol. Its other charges were started only there, and on another site its levels may differ.", "The remaining notes are on the crystal's structure and ground state.", "The gap in r²SCAN+rVV10 is typically 20 to 30% too narrow, by our tests."], "caution": "Some of these results are doubtful; see the notes after them.", "structure": {"cell": {"a": 15.198, "b": 4.681, "c": 9.826, "beta": 125.14}, "sites": [["S", "4e", 0, 0.1852, 0.25], ["I", "8f", 0.1635, 0.2898, 0.7531], ["O", "8f", 0.0215, 0.3615, 0.1471], ["O", "8f", 0.0947, 0.0025, 0.3686], ["O", "8f", 0.2159, 0.4902, 0.1417]], "relaxed_in": "r²SCAN+rVV10", "starting_structure": "a calculated one from the Materials Project"}, "values": {"host_band_gap_eV": 3.08, "stable_charges": [0, -1, -2], "transition_levels": [{"charges": "0/-1", "above_valence_band_eV": 2.03, "below_conduction_band_eV": 1.06}, {"charges": "-1/-2", "above_valence_band_eV": 2.57, "below_conduction_band_eV": 0.51}]}, "ground_state": {"method": "r²SCAN+rVV10", "program": "our DFT code", "energy_above_hull_meV_per_atom": 0, "magnetic_order": "none"}, "notes_on_the_results": {"notes": ["VASP then ran HSE06 on three of the defect's structures and on the perfect cell, with the atoms held. Those are the states that were stable in r²SCAN or might become so, and the hybrid hasn't tested any other charge. The valence-band top is the perfect cell's highest level, moved by r²SCAN's step from its k-point to the true top, and the gap of 3.1 eV is HSE06's by our DFT code. These values leave out spin–orbit coupling, which narrows the ground state's gap by 0.10 eV.", "As the Fermi level rises through the gap, the defect's charge goes from 0 to −1, then −2. (0/−1) lies 2.03 eV above the valence-band top and 1.06 eV below the conduction-band bottom. (−1/−2) lies 2.57 eV above the valence-band top and 0.51 eV below the conduction-band bottom. No positive state was found to be stable in the gap.", "Counting from the valence-band top, the study from r²SCAN+rVV10's energies, in the same gap, has (0/−1) at 2.10 eV; (−1/−2) at 2.57 eV.", "At a charge of 0, its 2 nearest I (at first 1.98 Å away) move about 0.2 Å inwards. At a charge of −1, with one unpaired electron and 81% of the atoms' spin on two I, its 2 nearest I (at first 1.98 Å away) move about 0.2 Å inwards. At a charge of −2, its 2 nearest I (at first 1.98 Å away) move about 0.1 Å inwards.", "In the study in r²SCAN, the last electron at a charge of −2 is bound hardly more deeply, if at all, than one that traps itself in the perfect crystal, which gains 0.66 eV with its self-interaction avoided. So it may belong or pass to the host, and that charge may not be stable. HSE06 often makes so wide a gap too narrow, by a few tenths of an eV or, in the widest, by over 2 eV, so levels may lie further from one edge or both than is given, and one just inside the true gap may be missed."]}, "run_times": {"this_property": ["Our DFT code, r²SCAN single point (18 atoms, 40 k-points): 10 s on 4 vCPUs (AMD EPYC).", "Our DFT code, r²SCAN single point (18 atoms, 135 k-points): 12 s on 16 vCPUs (AMD EPYC).", "Our DFT code, r²SCAN single point with band energies (18 atoms, 40 k-points, bands at 86 k-points): 11 s on 16 vCPUs (AMD EPYC).", "Our DFT code, r²SCAN single point with band energies, 2 runs (18 atoms, 40 k-points): 13 s (bands at 18 k-points) and 17 s (bands at 26 k-points) on 4 vCPUs (AMD EPYC).", "Our DFT code, HSE06 single point with band energies (18 atoms, 45 k-points, bands at 5 k-points): 2.6 min on 16 vCPUs (AMD EPYC).", "Our DFT code, r²SCAN single point with band energies (18 atoms, 81 k-points, bands at 4 k-points): 16 s on 4 vCPUs (AMD EPYC).", "Our DFT code, r²SCAN DFPT Γ-point phonons, permittivity and Born charges with their ground state (18 atoms, 60 k-points, further k-points of its own for the field's response): 72 s on 16 vCPUs (AMD EPYC).", "Our DFT code, r²SCAN DFPT Γ-point phonons with their ground state (18 atoms, 225 k-points): 93 s on 16 vCPUs (AMD EPYC).", "pydefect, finite-size charge corrections, 15 runs: 2 to 4 s each on 4 vCPUs, summing to 44 s.", "Its runs, timed or not, include those on the perfect crystal, and the semilocal search for the defect's structures."]}}